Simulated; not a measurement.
{"formula": "Rh2TeSeBr2", "space_group": "Cm", "property": "one free layer's structure and bands, and the energy to peel it off the crystal", "method": {"name": "r²SCAN+rVV10", "program": "dft", "known_error": "In our tests its exfoliation energies lay within the wide scatter of measurements for three crystals and 35% under the one measurement for a fourth, the gaps of 11 monolayers were on average a fifth narrower than tunnelling spectra give on a substrate (which itself narrows them), and the ionisation energies of three dichalcogenides were within 0.15 eV of the usual values on a substrate, so that with the narrow gaps their affinities came out 0.4 to 0.6 eV too large, while wide-gap BN's ionisation energy was 1.5 eV too small."}, "notes": ["A layer's two faces differ, and the crystal's layers all point one way, so the free layer's energy includes that of the field across it, which the crystal lacks.", "X lies along the layer's a, and Y along its b.", "The layer is polar, so its ionisation energies and affinities are for its lower face and then its upper one, by the heights in its structure.", "The layer's values leave out spin–orbit coupling, which can narrow a gap by several tenths of an eV, and move its edges, where they have Te states.", "The shortest contact between the crystal's layers is Br–Br.", "The layer was relaxed with about 14 Å of vacuum between its images, keeping its symmetry, and wasn't tested for distortions or unstable vibrations. Its cell is converged to about 0.3% by its stress, with any steps made between relaxations in fixed cells.", "The space group and the ground state are the bulk crystal's, as are the sizes of the errors in the later notes, though their warnings about the method hold for the layer too."], "caution": "Some of these results are doubtful; see the notes after them.", "values": {"exfoliation_energy_meV_per_Å2": 18.6, "exfoliation_energy_meV_per_atom": 75, "exfoliation_energy_from_a_better_stacking_meV_per_Å2": 19.1, "layer_band_gap_eV": 1.31, "layer_gap_is_direct": true, "layer_valence_top_at": "Y", "layer_conduction_bottom_at": "Y", "layer_ionisation_energy_eV": [6.07, 5.47], "layer_electron_affinity_eV": [4.75, 4.16], "layer_step_in_vacuum_level_eV": 0.59, "layer_magnetic_order": "none", "layer_thickness_between_outermost_nuclei_Å": 2.97, "layer_strain_when_freed_percent": {"least": -0.8, "greatest": -0.3}, "layer_spacing_in_the_crystal_Å": 5.91, "shortest_contact_between_layers_Å": 3.62}, "structure": {"free_layer": {"layer_group_in_its_standard_setting": "pm11", "cell": {"a": 3.629, "b": 6.608, "gamma": 90.0}, "columns": ["element", "x", "y", "height_Å"], "atoms": [["Rh", 0.5, 0.5791, 0.03], ["Rh", 0.0, 0.0898, 0.069], ["Te", 0.5, 0.2592, 1.46], ["Se", 0.0, 0.4089, -1.142], ["Br", 0.5, 0.9109, -1.486], ["Br", 0.0, 0.761, 1.486]], "relaxed_in": "r²SCAN+rVV10"}, "bulk_crystal": {"cell": {"a": 13.274, "b": 3.641, "c": 6.663, "beta": 117.08}, "sites": [["Rh", "2a", 0, 0, 0], ["Rh", "2a", 0.4974, 0, 0.4854], ["Te", "2a", 0.6173, 0, 0.2741], ["Se", "2a", 0.8984, 0, 0.2261], ["Br", "2a", 0.1178, 0, 0.7797], ["Br", "2a", 0.3704, 0, 0.7013]], "relaxed_in": "r²SCAN+rVV10", "starting_structure": "a calculated one from the Open Quantum Materials Database"}}, "ground_state": {"method": "r²SCAN+rVV10", "program": "dft", "energy_above_hull_meV_per_atom": 11, "magnetic_order": "none"}, "notes_on_the_results": {"notes": ["By an estimate from runs of rigid layers, the crystal would gain 0.5 meV/Å² by sliding its layers to another stacking.", "Where the edges lie is less sure than the gap, since other valleys may come close.", "The layer's gap in HSE06 isn't given, since that is set up only for a layer with a gap of its own whose two faces' vacuum levels differ by under 0.5 eV.", "In the DFT code's r²SCAN+rVV10, with no dipole correction, the layer's gap is 1.26 eV with spin–orbit coupling and 1.31 eV without. Without the dipole correction, the field of the layer's images can move both these results, so neither can be set against the 1.31 eV that it has with that correction.", "The gap with spin–orbit coupling isn't given as a value, since its run lacks a dipole correction.", "The remaining notes are on the crystal's structure and ground state.", "In our tests on compounds of Rh, Ir, Pd, Pt or Au with oxygen or a halogen, so narrow a gap in r²SCAN+rVV10 was typically 45 to 65% narrower than HSE06's, which may itself be too wide."]}, "run_times": {"this_property": ["r²SCAN+rVV10 single point, 11 runs (6 atoms): from 14 s (16 k-points, cell with vacuum) to 84 s (315 k-points) on 4 vCPUs (Intel Xeon), summing to 7.5 min.", "r²SCAN+rVV10 single point (6 atoms, 315 k-points): 12 s on 16 vCPUs (AMD EPYC).", "r²SCAN+rVV10 relaxation in a fixed cell, 4 runs (6 atoms, 45 k-points, cell with vacuum): from 7 s to 12 s (both of those: 5 steps) on 16 vCPUs, summing to 38 s.", "r²SCAN+rVV10 single point with band energies, 2 runs (6 atoms, bands at 68 k-points, cell with vacuum): 7 s (24 k-points) and 11 s (28 k-points) on 16 vCPUs (AMD EPYC).", "r²SCAN+rVV10 single point with band energies, 2 runs (6 atoms, bands at 29 k-points, cell with vacuum): 27 s (24 k-points) and 47 s (28 k-points) on 4 vCPUs (Intel Xeon).", "r²SCAN+rVV10+SOC single point with band energies (6 atoms, 16 k-points, bands at 14 k-points, cell with vacuum): 8 s on 16 vCPUs (AMD EPYC).", "Together these used 55 vCPU-minutes."]}}